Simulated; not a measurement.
{"formula": "Rh5IrIn6", "space_group": "P2/m", "property": "optical response and colour of a metal", "method": {"name": "r²SCAN", "program": "dft", "known_error": "In our tests on 21 metals, its reflectance near 633 nm missed the measured one by 4 percentage points in the median, but by 19 to 28 in copper, TiN and AuAl₂, and in an earlier test by 38 in VN."}, "notes": ["The spectrum is that of independent particles, without local fields or spin–orbit coupling. The free electrons' damping isn't calculated, but taken as 0.1 eV. The transitions between bands are smeared by 0.1 eV, and their lifetimes, which would smooth peaks and dips, are left out.", "A reflectance is a flat surface's at normal incidence, and the colour is that of its mirror reflection in daylight. They and ε are means over polarisations. The film is free-standing and has that mean ε, and the sunlight is AM1.5G. The sphere is far smaller than the wavelength, and a value for a range is a mean over photon energy.", "The lowest plasmon is taken as the first energy at which ε₁ rises through zero with an ε₂ under 2, or under 5 if that zero is sharp. The strongest peak of energy loss can lie far higher. Over 8 eV ε₁ often grazes zero, so the plasmon can be many eV wide, and another zero could have counted. Its energy hasn't been tested against measurement."], "values": {"unscreened_plasma_energy_of_free_electrons_eV": 4.99, "least_unscreened_plasma_energy_over_polarisations_eV": 4.24, "polarisation_of_plasmon_and_onset": "in the direction in which the crystal conducts best", "lowest_plasmon_eV": 11.93, "interband_onset_eV": null, "reflectance_percent": {"450 nm": 45, "550 nm": 48, "633 nm": 49, "650 nm": 50}, "permittivity_at_633_nm": {"ε1": 0.55, "ε2": 15}, "interband_ε2": {"0.5 eV": 25, "0.75 eV": 19, "1 eV": 19, "1.25 eV": 18, "1.5 eV": 16, "2 eV": 15, "3 eV": 10, "5 eV": 8.1}, "colour_CIELAB": {"L*": 75, "a*": 0, "b*": 3, "C*": 3}, "sunlight_absorbed_by_an_opaque_piece_percent": 45, "daylight_through_a_10_nm_film_percent": 31, "width_of_hyperbolic_range_eV": 0.0, "absorption_of_a_small_sphere_in_water_um2_per_um3": {"400 to 700 nm": 19, "700 to 1350 nm": 6.9}, "mean_interband_ε2_from_800_to_2500_nm": 19}, "structure": {"cell": {"a": 4.59, "b": 6.278, "c": 7.115, "beta": 105.05}, "sites": [["Rh", "1a", 0, 0, 0], ["Rh", "2m", 0.3327, 0, 0.6663], ["Rh", "2n", 0.3317, 0.5, 0.6666], ["Ir", "1b", 0, 0.5, 0], ["In", "2j", 0.5, 0.2488, 0], ["In", "4o", 0.1681, 0.2496, 0.3344]], "relaxed_in": "r²SCAN", "starting_structure": "a calculated one from the Alexandria database"}, "ground_state": {"method": "r²SCAN", "program": "dft", "energy_above_hull_meV_per_atom": 11, "magnetic_order": "none"}, "notes_on_the_results": {"notes": ["The free electrons' plasma energy is 4.99 eV (6.1 at 41° from a, 4.4 at 26° from c and 4.2 along b). The plasmon is given for light polarised in the direction in which the crystal conducts best. That polarisation's ε₁ first rises through zero at 3.04 eV, but with an ε₂ of 8.9 that is too damped to count as a plasmon. The lowest zero that is sharp, or has little loss, is the plasmon at 11.93 eV.", "Up to 8 eV, the mean ε₂ of the transitions between bands has local peaks of 9.7 at 5.3 eV and 12 at 6.7 eV. For light polarised in the direction in which the crystal conducts best, the ε₂ of the transitions between bands is already over 1 at 0.3 eV, the lowest energy that is looked at, so no onset is given. A clear window, in which it stays under 1 just above the plasmon, is looked for only where the plasmon lies under 5 eV.", "At 633 nm, by axis, ε is −1.5 + 12i at 42° from a, 1.4 + 17i at 27° from c and 1.7 + 17i along b.", "Between 0.5 and 5 eV, a small sphere of it in water absorbs with its most prominent peak at 3.80 eV, where its cross-section for each volume is 44 μm² per μm³ and ε is 0.61 + 6.3i for the polarisation that absorbs most. The sphere's plasmon needs ε₁ near −3.5 and a small ε₂.", "From 1.08 eV to 2.87 eV, ε₁ is negative for one polarisation and positive for another, and that is the widest of several such stretches. But to count as hyperbolic it has to be larger in size than ε₂ in both, and no such range is 0.05 eV wide. Within that stretch it comes nearest at 1.56 eV, where ε is −8.7 + 13i at 43° from a and 3.5 + 19i along b."]}, "run_times": {"this_property": ["r²SCAN single point with independent-particle optics (12 atoms, 300 k-points, 75-point k-mesh for the optics, 182 bands, k·p interpolation between the k-points): 71 s on 16 vCPUs (AMD EPYC)."]}}